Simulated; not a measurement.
{"formula": "TiNiAs2", "space_group": "Pnma", "property": "orbital make-up of the electronic states", "method": {"name": "r²SCAN, with Löwdin's projections of the states", "program": "our DFT code", "known_error": "In our tests on 61 crystals, our DFT code and VASP agreed within 0.05 eV on a centre and 1 point on a share nine times in ten, but another choice of orbitals often changes a share by 10 to 60% of itself, and typically moves a centre by 0.1 eV, or by 0.3 for an early metal's d and 0.7 for a metal's p."}, "notes": ["Our DFT code projects the states on free atoms' orbitals, made orthogonal by Löwdin's method, and our own script averages over energy, so counts and shares are approximate.", "A shell's centre is the mean energy of the middle 80% of its filled states, over all its element's atoms, and its marks are the means around their 10% and 90% points. Its count includes its share of the bonds, so a formally empty shell has one too.", "Energies are from the Fermi level, and states are counted down to −12 eV, or −17 for Ti 3d, As 4s and As 4p. A shell may have gaps between its marks, so its centre is a mean and needn't be a level. Weight in a distant band can pull a mark far out, and the centre too.", "Densities of states are of both spins, and are converged to about 5%, except beside narrow peaks and in dips. Those at the Fermi level are averaged over about 0.1 eV, so beside a steep edge they take in its tail.", "The rest of the states lies in shells that aren't named, such as most elements' outer s, or in no orbital, as between the atoms. Most metals' empty p shells aren't projected on, so their neighbours' counts and shares take in part of that weight."], "structure": {"cell": {"a": 5.458, "b": 3.487, "c": 12.66}, "sites": [["Ti", "4c", 0.0114, 0.25, 0.1688], ["Ni", "4c", 0.0162, 0.25, 0.4095], ["As", "4c", 0.1488, 0.25, 0.6958], ["As", "4c", 0.1992, 0.25, 0.9618]], "relaxed_in": "r²SCAN", "starting_structure": "a calculated one from the Alexandria database"}, "values": {"filled_shells": {"Ti 3d": {"electrons_per_atom": 3.0, "centre_eV": -2.13, "lower_mark_eV": -6.6, "upper_mark_eV": -0.3}, "Ni 3d": {"electrons_per_atom": 8.9, "centre_eV": -2.25, "lower_mark_eV": -4.0, "upper_mark_eV": -0.9}, "As 4s": {"electrons_per_atom": 1.6, "centre_eV": -11.59, "lower_mark_eV": -13.1, "upper_mark_eV": -7.4}, "As 4p": {"electrons_per_atom": 3.7, "centre_eV": -3.89, "lower_mark_eV": -6.6, "upper_mark_eV": -1.2}}, "states_at_the_fermi_level_per_eV_per_atom": 0.49, "mean_states_per_eV_per_atom_in_ranges_from_the_fermi_level": {"−1.5 to 0 eV": 0.7, "−0.3 to 0 eV": 0.57, "0 to 0.3 eV": 0.48, "0 to 1.5 eV": 0.44}, "shares_at_the_fermi_level_percent": {"Ti 3d": 44, "Ni 3d": 25, "As 4p": 23, "As 4s": 2, "the rest": 5}, "states_at_the_fermi_level_per_eV_per_atom_of_its_element": {"Ti 3d": 0.88, "Ni 3d": 0.5, "As 4s": 0.019, "As 4p": 0.23}}, "ground_state": {"method": "r²SCAN", "program": "our DFT code", "energy_above_hull_meV_per_atom": 41, "magnetic_order": "none"}, "notes_on_the_results": {"notes": ["Within 1.5 eV of the Fermi level the density of states, per eV and atom and averaged over about 0.1 eV, is highest (1.25) at the lower end of that range. Within 1.5 eV of the Fermi level it is lowest (0.31) at +0.40 eV."]}, "run_times": {"this_property": ["Our DFT code, r²SCAN single point with density of states (16 atoms, 210 k-points, 1,368-point k-mesh for the density of states): 77 s on 16 vCPUs (Intel Xeon)."]}}